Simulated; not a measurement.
{"formula": "AcRuIrGe2", "space_group": "I-4m2", "property": "Mössbauer parameters", "of": {"nucleus": "193Ir"}, "method": {"name": "r²SCAN", "program": "dft", "known_error": "These runs use's own PAW data, which differ from the ground state's."}, "notes": ["Spin–orbit coupling is left out, which can move the gradients at and beside Ir. In our tests it moved some heavy elements' by next to nothing, and Bi's in Bi₂Se₃ by over half."], "structure": {"cell": {"a": 4.3, "c": 10.693}, "sites": [["Ac", "2a", 0, 0, 0], ["Ru", "2c", 0, 0.5, 0.25], ["Ir", "2d", 0, 0.5, 0.75], ["Ge", "4e", 0, 0, 0.3624]], "relaxed_in": "r²SCAN", "starting_structure": "a calculated one from the Alexandria database"}, "values": {"sites": {"Ir": {"isomer_shift_mm_per_s": -0.46, "quadrupole_splitting_mm_per_s": 1.0, "Vzz_1e21_V_per_m2": 6.52, "asymmetry": 0, "Vzz_axis": "along c"}}}, "ground_state": {"method": "r²SCAN", "program": "dft", "energy_above_hull_meV_per_atom": 0, "magnetic_order": "none"}, "notes_on_the_results": {"notes": ["The parameters are for atoms at rest. Velocities are for the γ ray of 73 keV. The splitting has the sign of eQVzz, for the ground level's tabulated quadrupole moment Q of +751 mb (Stone, IAEA, INDC(NDS)-0833, 2021).", "By Löwdin's projections in the DFT code, Ir's d orbitals hold 8.05 electrons, and dxy + dx²−y² − (dxz + dyz)/2 − dz² is −0.16, with z along the axis of Vzz. These counts move charge from anions to cations, so they compare only between sites with like neighbours, and to about 0.03 electron. A positive imbalance makes Vzz more positive, but uneven p orbitals, which aren't counted, often outweigh it.", "The isomer shift is against Ir metal, from the density at the nucleus by a straight line that is fitted to the measured shifts of 7 sites. So few sites make the known error itself unsure, and five of them are complex ions, which we calculated in salts of our own choice."]}, "run_times": {"this_property": ["r²SCAN single point with electric field gradients (5 atoms, 4,000 k-points): 25 s on 4 vCPUs (Intel Xeon).", "r²SCAN single point with electric field gradients on a coarser k-mesh as a check (5 atoms, 1,944 k-points): 26 s on 4 vCPUs (Intel Xeon).", "r²SCAN single point (5 atoms, 864 k-points): 49 s on 4 vCPUs (Intel Xeon).", "Together these used 6.7 vCPU-minutes."]}}